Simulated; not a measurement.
{"material": "amorphous Ba₀.₅P₀.₅O₁.₅N₀.₁₇ on GaN", "family": "amorphous insulators on GaN and silicon carbide", "design": {"channel": "GaN", "host": "Ba", "guest": "P", "share": 0.5, "nitrogen": 0.1}, "what": "one cell of amorphous Ba₀.₅P₀.₅O₁.₅N₀.₁₇", "formula": "Ba19N7O56P19", "method": "Quenched from the melt with the learned potential PET-MAD, which also gave the vibrations, and relaxed with its cell in r²SCAN (our DFT code). The gap with vibrations is from one snapshot, so its difference from the gap at rest is noisy. A gap is at Γ. It passes over one filled level for every 20 anions, and up to as many empty ones that are spread over fewer than ten atoms. The optical permittivity is from r²SCAN in VASP.", "check_against_measurements": {"summary": "Barriers for holes were compared with 18 photoemission values from three groups, mostly of simple oxides on GaN. A change of insulator within one group's values was 0.63 eV off, against 1.03 eV for predicting no change, but among the metal oxides alone it was hardly better than predicting no change. Barriers for electrons failed the same check (1.6 eV off, no better than no change), and oxynitrides, the interface's own dipole and the other properties are unchecked.", "properties": {"barrier for holes": {"bar": "missed, with an error in a change of 0.63 eV, where 0.5 was allowed and predicting no change gives 1.03", "least_change_taken_as_resolved": "0.65 eV"}}, "failed": {"barrier for electrons": "an error in a change of 1.63 eV, against a bar of 0.50 and 1.60 for predicting no change"}}, "known_limit": "Against 12 measured cases on GaN and SiC, ten of this method's conduction edges were within about 0.8 eV, as often high as low. MgO's was about 3 eV too low, and that of an oxide of Al and Ti 1.5 eV too high. So a change in the barrier for electrons between insulators was no better than predicting none.", "caveats": ["By our own rule, a cell is partly crystallised if its cations' strongest Bragg peak is over half a perfect crystal's. Glassy ones have 0.15 to 0.4 of it, and some lie between.", "The hybrid's gaps of these glasses can miss those of real films by about 2 eV either way. Silica's is 9.9 eV against a measured 8.9 (Afanas'ev and Stesmans, 2000), and MgO's barriers on GaN are 2.3 eV for holes and 0.1 for electrons, against a measured 1.2 and 2.8 (Supardan and colleagues, 2019)."], "quench_ps": 13.8, "partly_crystallised": false, "density_g_cm3": 3.883, "optical_permittivity_zz": 2.638, "gap_ev": {"r2scan": 4.174, "hse06": 4.952, "dielectric_dependent_pbe0": 6.779, "dielectric_dependent_pbe0_with_vibrations": 6.869}, "cations": {"Ba": {"anions_around": 6.789, "median_bond_angstrom": 2.775}, "P": {"anions_around": 4.0, "median_bond_angstrom": 1.54}}, "largest_force_left_ev_angstrom": 0.208, "structure_from_learned_potential": {"lattice_angstrom": [[12.334, 0.0, 0.0], [0.0, 12.334, 0.0], [0.0, 0.0, 12.334]], "sites_fractional": [["O", 0.6004, 0.6373, 0.9641], ["O", 0.3854, 0.0835, 0.8266], ["O", 0.3111, 0.9312, 0.5477], ["O", 0.1383, 0.7202, 0.4919], ["Ba", 0.8098, 0.4138, 0.6045], ["P", 0.5283, 0.9932, 0.4258], ["N", 0.7217, 0.6305, 0.6994], ["P", 0.0517, 0.3504, 0.4979], ["O", 0.0276, 0.6196, 0.9509], ["O", 0.6193, 0.055, 0.3689], ["Ba", 0.468, 0.8629, 0.7031], ["O", 0.1631, 0.4787, 0.0161], ["P", 0.5728, 0.4613, 0.4488], ["O", 0.928, 0.8332, 0.3811], ["O", 0.1933, 0.0759, 0.751], ["Ba", 0.6329, 0.6665, 0.2854], ["Ba", 0.3173, 0.3292, 0.5362], ["Ba", 0.0129, 0.8167, 0.0585], ["O", 0.6099, 0.3624, 0.0446], ["Ba", 0.603, 0.1774, 0.5767], ["O", 0.7497, 0.7735, 0.9162], ["P", 0.6839, 0.2838, 0.8079], ["P", 0.698, 0.8921, 0.8728], ["Ba", 0.5009, 0.4588, 0.891], ["O", 0.8582, 0.7065, 0.2385], ["O", 0.9019, 0.0596, 0.5535], ["O", 0.3327, 0.7027, 0.6719], ["O", 0.5244, 0.3528, 0.4829], ["O", 0.7988, 0.2259, 0.4863], ["N", 0.9741, 0.3099, 0.9216], ["P", 0.8514, 0.8234, 0.2825], ["N", 0.4957, 0.8783, 0.3723], ["O", 0.5825, 0.7189, 0.5619], ["Ba", 0.369, 0.9518, 0.9874], ["N", 0.5093, 0.6003, 0.721], ["O", 0.246, 0.886, 0.8205], ["O", 0.5649, 0.2729, 0.7732], ["O", 0.8775, 0.9048, 0.1917], ["O", 0.2241, 0.1061, 0.4765], ["N", 0.715, 0.2237, 0.9202], ["P", 0.1478, 0.9553, 0.7932], ["P", 0.6073, 0.6241, 0.6379], ["Ba", 0.1397, 0.4, 0.8207], ["Ba", 0.8064, 0.3093, 0.285], ["O", 0.9738, 0.2781, 0.1389], ["O", 0.6171, 0.5142, 0.5619], ["O", 0.7095, 0.407, 0.8117], ["P", 0.3807, 0.5879, 0.6892], ["O", 0.2116, 0.864, 0.1073], ["Ba", 0.7641, 0.876, 0.5384], ["P", 0.9419, 0.3424, 0.0372], ["O", 0.8457, 0.6272, 0.5289], ["O", 0.6571, 0.7741, 0.1044], ["O", 0.4287, 0.7411, 0.239], ["O", 0.0785, 0.6189, 0.1491], ["O", 0.9936, 0.2418, 0.5496], ["O", 0.7352, 0.8461, 0.3245], ["O", 0.1004, 0.4039, 0.5978], ["P", 0.8441, 0.6527, 0.6512], ["Ba", 0.0872, 0.9273, 0.4785], ["O", 0.6921, 0.9082, 0.752], ["O", 0.9478, 0.151, 0.3717], ["O", 0.2864, 0.2539, 0.7525], ["Ba", 0.1234, 0.1819, 0.2569], ["O", 0.4955, 0.5385, 0.3939], ["O", 0.965, 0.4695, 0.0721], ["P", 0.4335, 0.8618, 0.2604], ["O", 0.6788, 0.4471, 0.3851], ["Ba", 0.8989, 0.1175, 0.8379], ["P", 0.3085, 0.1337, 0.7476], ["O", 0.7112, 0.2021, 0.1278], ["P", 0.7019, 0.2824, 0.0342], ["O", 0.8889, 0.7658, 0.6735], ["O", 0.1396, 0.3204, 0.4165], ["O", 0.1174, 0.9637, 0.2621], ["P", 0.2213, 0.9467, 0.1987], ["O", 0.8091, 0.3629, 0.054], ["N", 0.5775, 0.857, 0.9241], ["Ba", 0.006, 0.623, 0.3719], ["O", 0.4727, 0.9317, 0.1671], ["P", 0.0694, 0.5504, 0.0477], ["O", 0.0852, 0.914, 0.696], ["O", 0.3612, 0.1139, 0.6296], ["O", 0.2649, 0.054, 0.1551], ["O", 0.763, 0.9762, 0.9338], ["O", 0.9183, 0.5696, 0.713], ["P", 0.6342, 0.7525, 0.9866], ["Ba", 0.3419, 0.7039, 0.45], ["P", 0.9059, 0.1624, 0.4873], ["Ba", 0.6805, 0.9916, 0.1642], ["O", 0.3233, 0.5294, 0.7835], ["Ba", 0.8162, 0.5572, 0.9059], ["O", 0.3068, 0.8984, 0.286], ["O", 0.7571, 0.2315, 0.7193], ["O", 0.5684, 0.9674, 0.5441], ["O", 0.0749, 0.9803, 0.8896], ["O", 0.3613, 0.5252, 0.5831], ["Ba", 0.1114, 0.7012, 0.6894], ["O", 0.96, 0.4123, 0.4423], ["P", 0.3263, 0.0482, 0.5125], ["N", 0.4271, 0.0782, 0.4391]]}, "structure_after_r2scan": {"lattice_angstrom": [[12.049, -0.009, 0.484], [-0.009, 12.032, 0.238], [0.484, 0.238, 12.39]], "sites_fractional": [["O", 0.5923, 0.6521, 0.9656], ["O", 0.3922, 0.0808, 0.7367], ["O", 0.3132, 0.9332, 0.5276], ["O", 0.1449, 0.7059, 0.4703], ["Ba", 0.8096, 0.4046, 0.6257], ["P", 0.5361, 0.0253, 0.42], ["N", 0.7114, 0.646, 0.692], ["P", 0.0492, 0.3409, 0.5073], ["O", 0.0307, 0.574, 0.9742], ["O", 0.6379, 0.0899, 0.3687], ["Ba", 0.4496, 0.8639, 0.6964], ["O", 0.19, 0.4467, 0.0184], ["P", 0.6017, 0.4605, 0.4484], ["O", 0.9227, 0.8135, 0.3597], ["O", 0.1824, 0.0833, 0.7798], ["Ba", 0.638, 0.6345, 0.227], ["Ba", 0.3528, 0.3372, 0.4928], ["Ba", 0.05, 0.7968, 0.0652], ["O", 0.6163, 0.424, 0.0673], ["Ba", 0.5983, 0.1564, 0.6391], ["O", 0.7398, 0.7956, 0.8817], ["P", 0.6703, 0.2897, 0.8517], ["P", 0.6811, 0.9153, 0.8479], ["Ba", 0.4745, 0.4778, 0.9118], ["O", 0.8707, 0.6918, 0.2116], ["O", 0.9167, 0.032, 0.5872], ["O", 0.3242, 0.7022, 0.6601], ["O", 0.5819, 0.3391, 0.4872], ["O", 0.8011, 0.1989, 0.5354], ["N", 0.9653, 0.3123, 0.9438], ["P", 0.8517, 0.8076, 0.261], ["N", 0.5049, 0.9246, 0.3478], ["O", 0.5718, 0.7204, 0.5524], ["Ba", 0.3884, 0.0169, 0.9684], ["N", 0.4987, 0.5959, 0.7185], ["O", 0.2629, 0.8987, 0.8411], ["O", 0.5477, 0.2651, 0.8348], ["O", 0.8841, 0.8989, 0.1739], ["O", 0.2252, 0.0791, 0.4088], ["N", 0.7051, 0.2475, 0.9692], ["P", 0.1551, 0.945, 0.8034], ["P", 0.6016, 0.6271, 0.6323], ["Ba", 0.1303, 0.3997, 0.8203], ["Ba", 0.7779, 0.2671, 0.3301], ["O", 0.9352, 0.2246, 0.1479], ["O", 0.6268, 0.5175, 0.5598], ["O", 0.6898, 0.4167, 0.83], ["P", 0.3695, 0.5853, 0.6893], ["O", 0.2454, 0.8821, 0.0857], ["Ba", 0.7537, 0.865, 0.516], ["P", 0.9348, 0.3228, 0.0657], ["O", 0.8645, 0.6054, 0.5398], ["O", 0.6669, 0.7959, 0.0793], ["O", 0.4585, 0.7587, 0.2406], ["O", 0.1127, 0.5906, 0.1539], ["O", 0.003, 0.2236, 0.5682], ["O", 0.7288, 0.8206, 0.3027], ["O", 0.0709, 0.411, 0.6027], ["P", 0.8432, 0.6538, 0.6527], ["Ba", 0.0804, 0.9106, 0.4628], ["O", 0.6727, 0.9415, 0.7288], ["O", 0.9487, 0.1268, 0.4014], ["O", 0.2831, 0.2622, 0.7306], ["Ba", 0.1148, 0.1877, 0.2589], ["O", 0.5031, 0.5145, 0.3982], ["O", 0.0024, 0.4203, 0.1242], ["P", 0.4491, 0.8848, 0.2458], ["O", 0.7083, 0.4735, 0.3747], ["Ba", 0.9107, 0.124, 0.8523], ["P", 0.2862, 0.1399, 0.7117], ["O", 0.6595, 0.2424, 0.1718], ["P", 0.6874, 0.3196, 0.0741], ["O", 0.8927, 0.7704, 0.6518], ["O", 0.1513, 0.3192, 0.4311], ["O", 0.118, 0.9512, 0.2411], ["P", 0.2335, 0.9551, 0.1835], ["O", 0.8095, 0.3789, 0.0937], ["N", 0.5605, 0.8709, 0.9085], ["Ba", 0.0054, 0.6003, 0.363], ["O", 0.4835, 0.9502, 0.1411], ["P", 0.0916, 0.5127, 0.0643], ["O", 0.1226, 0.9003, 0.6988], ["O", 0.2635, 0.1297, 0.5889], ["O", 0.2699, 0.0742, 0.1494], ["O", 0.7381, 0.0036, 0.9072], ["O", 0.9048, 0.5769, 0.7341], ["P", 0.6283, 0.772, 0.9699], ["Ba", 0.3568, 0.7112, 0.4413], ["P", 0.913, 0.1392, 0.5211], ["Ba", 0.6937, 0.0085, 0.1549], ["O", 0.3037, 0.5376, 0.7918], ["Ba", 0.8088, 0.5535, 0.9265], ["O", 0.3145, 0.9039, 0.2703], ["O", 0.7467, 0.2309, 0.7647], ["O", 0.5678, 0.9755, 0.5315], ["O", 0.0606, 0.9501, 0.8918], ["O", 0.3526, 0.5147, 0.5918], ["Ba", 0.1052, 0.6818, 0.6664], ["O", 0.9536, 0.3834, 0.4434], ["P", 0.3137, 0.0531, 0.4853], ["N", 0.4321, 0.1107, 0.4517]]}, "run_times": ["r²SCAN and HSE06 on the channel's crystal in our DFT code (4 atoms): 11 s on 16 vCPUs (Intel Xeon).", "melt, quench and vibrations of the glass with PET-MAD, 6 runs (101 atoms): 1,425 to 1,992 s each on 4 vCPUs (AMD EPYC).", "r²SCAN relaxation of the glass in our DFT code, 4 runs (101 atoms): 252 to 942 s each on 16 vCPUs (Intel Xeon).", "levels of the glass in our DFT code, once with HSE06 and twice with dielectric-dependent PBE0, 4 runs (101 atoms): 474 to 612 s each on 16 vCPUs (Intel Xeon).", "r²SCAN relaxation of the glass in our DFT code, with no result, 2 runs: 806 to 1,921 s each on 16 vCPUs (Intel Xeon).", "melt and quench of the insulator on the channel with PET-MAD, 10 runs (283 atoms): 551 to 1,664 s each on 16 vCPUs (AMD EPYC, Intel Xeon).", "r²SCAN relaxation of the stack in our DFT code, 10 runs (373 atoms): 725 to 2,086 s each on 16 vCPUs (Intel Xeon)."]}